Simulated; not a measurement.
{"formula": "CuNO3", "space_group": "R-3c", "property": "Bader charges", "method": {"name": "r²SCAN, with Bader's analysis of the density", "program": "our DFT code", "known_error": "In our tests on over 100 crystals, our DFT code's and VASP's mean charges of an element differed by 0.01 e in the median, and by about 0.3 e at most, in perchlorates, where our DFT code's match a calculation with all the electrons."}, "notes": ["A Bader charge is not an oxidation state: in a salt it's usually smaller, and in an alloy it also counts how the atoms share the space.", "Our own script averages the atoms' charges, and gives any maximum of the density on a bond between two like atoms of a non-metal or metalloid to those atoms.", "The remaining notes are on the crystal's structure and ground state.", "r²SCAN binds monovalent Cu in oxides too weakly against divalent Cu and the metal, by about 0.1 eV for each Cu atom in our test against measurement. So it makes Cu₂O unstable against CuO and Cu, though the real one is stable.", "r²SCAN puts Cu's and Ag's filled d levels too high, so such a compound's gap is typically 0.8 to 1.5 eV too narrow, and can close."], "values": {"mean_charges_e": {"Cu": 0.99, "N": 0.83, "O": -0.61}, "mean_basin_volumes_Å3": {"Cu": 10.4, "N": 5.6, "O": 11.2}}, "structure": {"cell": {"a": 4.684, "c": 15.66}, "sites": [["Cu", "6b", 0, 0, 0], ["N", "6a", 0, 0, 0.25], ["O", "18e", 0.2713, 0, 0.25]], "relaxed_in": "r²SCAN", "starting_structure": "a calculated one from the Open Quantum Materials Database"}, "ground_state": {"method": "r²SCAN", "program": "our DFT code", "energy_above_hull_meV_per_atom": 164, "magnetic_order": "none"}, "run_times": {"this_property": ["Our DFT code, r²SCAN single point with Bader charges (10 atoms, 432 k-points): 10 s on 4 vCPUs (AMD EPYC)."]}}